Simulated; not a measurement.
{"formula": "NiIr3", "space_group": "C2/m", "property": "relaxed structure and formation energy", "method": {"name": "r²SCAN", "program": "dft", "known_error": "On magnetic metals in our tests, it missed measured formation enthalpies by 0.08 eV per atom and volumes by 2% on average. Its competing phases and elements may have used any of our builds. Put on one zero, their energies agreed within 0.13 meV per atom in nine of ten, but about one magnetic run in fifty ended in another state."}, "notes": ["A learned potential took the relaxation's first steps, and DFT finished it. No distortion of lower symmetry was looked for, except any that an order of spins or orbitals brings, so the crystal may be unstable against one.", "The values with spin–orbit coupling rest on a further run, with no atom moved and the spins started along c. All the others leave it out.", "The hull is built from a list of measured and predicted phases of these elements, in the same method. Most of those were relaxed by a learned potential and then loosely by DFT, which in a few left the potential's cell as it was.", "In our tests the cohesive energies of 22 transition metals missed by 0.4 eV per atom on average, and a compound carries its elements' errors in proportion.", "The states at the Fermi level are averaged over about 0.1 eV.", "A label such as Ir1 counts that element's sites, in the structure's order.", "The formation energy is relative to ferromagnetic fcc Ni and fcc Ir.", "r²SCAN can give a metal moments that are too large, or that the real one lacks, and can choose the wrong order."], "structure": {"cell": {"a": 8.807, "b": 2.696, "c": 4.607, "beta": 100.17}, "sites": [["Ni", "2a", 0, 0, 0], ["Ir", "2d", 0, 0.5, 0.5], ["Ir", "4i", 0.2496, 0, 0.7536]], "relaxed_in": "r²SCAN", "before_relaxation": {"source": "a calculated one from the Alexandria database", "space_group": "C2/m", "cell": {"a": 8.891, "b": 2.724, "c": 4.624, "beta": 100.44}, "sites": [["Ni", "2a", 0, 0, 0], ["Ir", "2d", 0, 0.5, 0.5], ["Ir", "4i", 0.2511, 0, 0.7541]]}}, "values": {"formation_energy_eV_per_atom": 0.008, "energy_above_hull_meV_per_atom": 18, "cohesive_energy_eV_per_atom": 6.5, "band_gap_eV": 0.0, "states_at_fermi_level_per_eV_per_atom": 0.92, "unenhanced_sommerfeld_coefficient_mJ_per_K2_per_mol_of_atoms": 2.17, "density_g_per_cm3": 19.6, "volume_Å3_per_atom": 13.46, "magnetic_order": "ferromagnetic", "kind_of_order_is_decided_in_this_method": true, "net_moment_μB_per_formula_unit": 1.01, "formation_energy_with_spin_orbit_eV_per_atom": 0.0, "band_gap_with_spin_orbit_eV": 0.0, "states_at_fermi_level_with_spin_orbit_per_eV_per_atom": 0.98, "dimensions_of_bonding": 3, "is_polar": false, "nearest_neighbours_Å": {"Ir–Ir": 2.64, "Ni–Ir": 2.65}, "neighbours": {"Ni": "10 Ir (2 at 2.65, 4 at 2.66 and 4 at 2.67 Å) and 2 Ni at 2.70 Å [cuboctahedron]", "Ir1": "8 Ir (6 at 2.67 and 2 at 2.70 Å) and 4 Ni at 2.67 Å [cuboctahedron]", "Ir2": "9 Ir (2 at 2.64, 3 at 2.67 and 4 at 2.70 Å) and 3 Ni (1 at 2.65 and 2 at 2.66 Å) [cuboctahedron]"}, "lowest_mixture_of_other_formulas": [{"formula": "NiIr", "space_group": "I4_1/amd", "share_of_atoms": 0.5, "formation_energy_eV_per_atom": -0.021, "structure_is_from": "Alexandria"}, {"formula": "Ir", "share_of_atoms": 0.5}], "energy_above_that_mixture_meV_per_atom": 18}, "notes_on_the_results": {"notes": ["Another structure of this formula, one from the Materials Project in space group I4/mmm, is level with the crystal, and has nearly the same volume."]}, "run_times": {"relaxation_and_ground_state": ["The learned potential PET-OMat, first guess at the structure, which DFT may not use (4 atoms): 16 s on 4 vCPUs (AMD EPYC).", "r²SCAN single point, 7 runs (4 atoms): from 7 s (160 k-points, spin-polarised) to 26 s (1,024 k-points, spin-polarised, light settings) on 4 vCPUs (AMD EPYC), summing to 2.2 min.", "r²SCAN single point, 11 runs (spin-polarised): from 9 s (8 atoms, 480 k-points, light settings) to 2.4 min (16 atoms, 1,176 k-points) on 16 vCPUs (AMD EPYC), summing to 7.7 min.", "r²SCAN relaxation, 10 runs: from 9 s (4 atoms, 768 k-points, 5 steps) to 1.9 min (8 atoms, 2,352 k-points, spin-polarised, 4 steps) on 16 vCPUs (AMD EPYC), summing to 6.1 min.", "r²SCAN single point (8 atoms, 480 k-points, spin-polarised, light settings): 31 s on 16 vCPUs (AMD EPYC).", "r²SCAN single point with band energies (4 atoms, 4,704 k-points, bands at 1,059 k-points, spin-polarised): 42 s on 16 vCPUs (AMD EPYC).", "r²SCAN single point with density of states (4 atoms, 3,087 k-points, spin-polarised): 25 s on 16 vCPUs (AMD EPYC).", "r²SCAN+SOC single point with density of states (4 atoms, 3,087 k-points): 66 s on 16 vCPUs (AMD EPYC).", "Together these used 4.6 vCPU-hours."]}}